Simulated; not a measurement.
{"formula": "Hg2TeO3", "space_group": "Pma2", "property": "band gap", "method": {"name": "HSE06, without phonons or spin–orbit coupling, but for the values that name the coupling", "program": "dft", "known_error": "In our tests on 150 semiconductors to which it gave 1 to 4 eV, HSE06 missed the measured gap by 0.3 eV on average, and was up to about 1 eV too narrow in ionic ones."}, "notes": ["The change that spin–orbit coupling makes to the gap is from HSE06 made self-consistent with it.", "Coordinates of k are in the reciprocal axes of the conventional cell."], "structure": {"cell": {"a": 11.258, "b": 5.841, "c": 3.546}, "sites": [["Hg", "4d", 0.0605, 0.1849, 0], ["Te", "2c", 0.25, 0.5612, 0.4166], ["O", "2c", 0.25, 0.2491, 0.5208], ["O", "4d", 0.1244, 0.5339, 0.053]], "relaxed_in": "r²SCAN+rVV10", "starting_structure": "a calculated one from the Materials Project"}, "values": {"band_gap_eV": 2.97, "gap_type": "indirect", "valence_top_at": "zone-boundary point k = (0, 0, 0.5)", "conduction_bottom_at": "zone-boundary point k = (0, 0.5, 0)", "least_direct_gap_eV": 3.12, "least_direct_gap_at": "zone-boundary point k = (0, 0.5, 0.5)", "band_gap_with_spin_orbit_eV": 2.94, "least_direct_gap_with_spin_orbit_eV": 3.06}, "ground_state": {"method": "r²SCAN+rVV10", "program": "dft", "energy_above_hull_meV_per_atom": 46, "band_gap_eV": 2.24, "band_gap_with_spin_orbit_eV": 2.22, "magnetic_order": "none"}, "notes_on_the_results": {"notes": ["The remaining notes are on the crystal's structure and ground state.", "The crystal lies 46 meV per atom above another structure of this formula, one built by analogy with a form of Hg₂SeO₃, in space group Ibam."]}, "run_times": {"this_property": ["HSE06 single point with band energies, 2 runs (12 atoms): 17 s (20 k-points, bands at 2 k-points) and 34 s (40 k-points, bands at 7 k-points) on 16 vCPUs (AMD EPYC).", "HSE06+SOC single point with band energies (12 atoms, 20 k-points, bands at 2 k-points): 2.1 min on 16 vCPUs (AMD EPYC).", "Together these used 47 vCPU-minutes."]}}